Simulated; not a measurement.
{"formula": "HgHfCl6", "space_group": "R-3", "property": "refractive index and optical absorption", "method": {"name": "r²SCAN+rVV10 by independent particles, moved to HSE06's gap, without excitons, local fields, phonons or spin–orbit coupling", "program": "dft", "known_error": "In our tests on 54 crystals with direct gaps over 1.2 eV, it missed the refractive index measured below the gap by 3% on average, while Abbe numbers were about a quarter too high, and absorption near the edge was often only half the measured."}, "notes": ["If p, d or f levels of Hg form a band edge, spin–orbit coupling mixes them, which can brighten a weak or forbidden transition, though not one that parity forbids.", "The onsets share the error of HSE06's gap. In our tests on 150 semiconductors to which it gave 1 to 4 eV, HSE06 missed the measured gap by 0.3 eV on average, and was up to about 1 eV too narrow in ionic ones.", "Coordinates of k are in the reciprocal axes of the conventional cell.", "The remaining notes are on the crystal's structure and ground state.", "The gap of a halide in r²SCAN+rVV10 is typically 25 to 35% too narrow, by our tests."], "values": {"refractive_index_at_long_wavelengths": 2.04, "electronic_permittivity": 4.17, "refractive_index_at_589_nm": 2.12, "refractive_index_at_589_nm_by_polarisation": {"across c": 2.11, "along c": 2.13}, "birefringence_at_long_wavelengths": 0.015, "birefringence_at_589_nm": 0.024, "abbe_number": 18, "onset_of_direct_absorption_at_1_per_μm_eV": 3.65, "onset_above_band_gap_eV": 0.23, "onset_of_direct_absorption_at_10_per_μm_eV": 4.14, "direct_absorption_at_589_nm_per_μm": 0, "efficiency_of_an_ideal_solar_cell_0.5_μm_thick_by_direct_absorption_percent": 0.8}, "structure": {"cell": {"a": 6.28, "c": 17.414}, "sites": [["Hg", "3a", 0, 0, 0], ["Hf", "3b", 0, 0, 0.5], ["Cl", "18f", 0.0163, 0.3286, 0.4197]], "relaxed_in": "r²SCAN+rVV10", "starting_structure": "a calculated one from the Alexandria database"}, "ground_state": {"method": "r²SCAN+rVV10", "program": "dft", "energy_above_hull_meV_per_atom": 25, "magnetic_order": "none"}, "notes_on_the_results": {"notes": ["Every transition is moved up by 0.83 eV, which makes the least direct gap 3.41 eV, as in HSE06. That is also its band gap.", "The transition across r²SCAN+rVV10's least direct gap, at the zone-boundary point k = (0, 0.5, 1), is forbidden or nearly so: its Kane energy 2|p|²/m is under 0.01 eV. The first transition at that point whose mean Kane energy is 1 eV or more lies 1.68 eV higher.", "The polarisations' onsets lie close together: their spread, from where one reaches 1 per μm to where all do, is 0.01 eV.", "Up to 10 eV, the mean ε₂, smoothed by 0.1 eV, has peaks of 5.9 at 5.8 eV and 4.4 at 9.5 eV."]}, "run_times": {"this_property": ["HSE06 single point (8 atoms, 4×4×4 k-mesh): 12 s on 16 vCPUs (Intel Xeon).", "r²SCAN+rVV10 single point with independent-particle optics (8 atoms, 98 k-points, 86 bands, k·p interpolation between the k-points): 21 s on 4 vCPUs (Intel Xeon).", "r²SCAN+rVV10 single point with independent-particle optics (8 atoms, 98 k-points, 1 k-point for the optics, 22 empty bands): 17 s on 4 vCPUs (Intel Xeon).", "Together these used 5.7 vCPU-minutes."]}}